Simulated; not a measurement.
{"property": "charge levels of a point defect", "host": "In₀.₅Ga₀.₅As, with In and Ga in alternate (001) planes (the real alloy is mostly random)", "formula": "InGaAs2", "space_group": "P-4m2", "defect": "Si on a site of Ga", "symbol": "Si_Ga", "method": "The defects' values and the gaps are calculated by DFT, and not measured. The main ones are the hybrid HSE06's, with r²SCAN's beside them where those were obtained. The program is the DFT code, a plane-wave PAW code, at 420 eV, with one mean-value k-point in each supercell. In every functional the cell is held at r²SCAN's lattice, and the host's sites and the distances between them are r²SCAN's. At each charge r²SCAN relaxed many starts in the small cell (sites, bonds made or broken, spins and random moves), and the best of those in the main cell. HSE06 then relaxed the best few at the charges that might be stable, with further starts where a carrier might settle on one atom. In the main cell the lowest states' energies add r²SCAN's change from that k-point to a 2×2×2 mesh. Charged cells have Kumagai and Oba's correction (Phys. Rev. B 89, 195205), by our own code, with the static permittivity. Band edges are the perfect crystal's in the same functional, a hybrid's from a coarse mesh plus r²SCAN's change to a fine one, and they aren't shifted to the measured gap. As a check of the size, r²SCAN's lowest structures were relaxed again in the large cell. There is no spin–orbit coupling, dispersion term or vibrational energy. Each run's spin is collinear and fixed. Open shells with no net spin were tried only on dangling bonds in a covalent crystal, or where some moments had turned over by themselves. Holes on separate anions were mostly tried only with parallel spins, so their net spin is undecided.", "known_error": "Against 60 measured levels of pairs, most of them in Si and none a deep one in an oxide, this method's HSE06 missed by 0.09 eV on average and by at most 0.42, so close levels or spins may be in the wrong order, and 14 of the 60 came out metastable or at or beyond a band's edge. Against 18 measured binding energies HSE06 missed by 0.21 eV on average and by at most 0.74, nearly always binding too strongly. Other functionals' values weren't checked against measurements. Levels in wide-gap oxides and nitrides are probably less sure, since they move with the share of exact exchange. The large cell moved about 95% of r²SCAN's levels and bindings by 0.09 eV or less, though it tends to move a layered host's further. Searching 61 defects again, with three times the random moves, found a lower state in HSE06 for 5 of them, by 0.2 to 0.5 eV, and at 7 of 183 stable charges.", "definitions": "Each charge has the lowest sites, shape and spin that were found for it, so a level may join states on unlike sites. Levels are thermodynamic. Stable charges, structures and unlabelled values are HSE06's. A level at or just beyond an edge is of a localised state, and may lie inside the real gap, above all where HSE06's is too narrow. Another functional's values are for the same charges, from its own valence band, and may lie outside its own gap. They're left out where no such state was obtained in it, or its lowest isn't counted. A state isn't counted if a carrier has over 30% of its weight spread on the far half of the atoms, so shallow, hydrogen-like levels are missing, and such a donor or acceptor shows as charged across the gap. Nor is one in which the host breaks down at an extreme charge, by joining its anions with more holes than the parts bring or by further atoms leaving their sites, though most that have a milder charge's shape do count, as do most pairs with v_O at +2. Such states weren't searched in full. A state's energy is its cell's less the perfect cell's, with its electrons exchanged at the valence band's top and no reservoir for its atoms. Its nearest atoms are in Å from its middle. An atom's moment is the spin in its share of the cell, which can be a neighbour's dangling bond's. A small v is a vacancy.", "notes_with_values_in_HSE06_unless_they_name_another_method": [], "band_gap_eV": {"HSE06": 0.63, "r2SCAN": 0.29}, "stable_charges_in_HSE06": [1], "charge_transition_levels": [], "states": [{"method": "HSE06", "charge": 1, "stable_for_fermi_levels_eV": [0.0, 0.63], "net_spin_μB": 0, "structure": "One Si lies on a 4-fold site of Ga, with 4 As at 2.41 Å.", "energy_eV": {"HSE06": 3147.573}, "of_which_Kumagai_Oba_correction_eV": 0.076, "nearest_atoms": ["Si 0.00 0.00 0.00", "As -2.00 0.00 -1.33", "As 2.00 0.00 -1.33", "As 0.00 -2.00 1.33", "As 0.00 2.00 1.33"]}], "search": {"charges_tried": [-1, 0, 1, 2, 3], "r2SCAN_relaxations_in_the_small_cell": 222, "r2SCAN_relaxations_in_the_main_cell": 9, "HSE06_relaxations": 1}, "host_crystal": {"lattice": "relaxed in r²SCAN", "primitive_cell_Å": ["4.1527 0.0000 0.0000", "0.0000 4.1527 0.0000", "0.0000 0.0000 5.9236"], "atoms_Å": ["In 0.0000 0.0000 0.0000", "Ga 2.0764 2.0764 2.9618", "As 0.0000 2.0764 1.5987", "As 2.0764 0.0000 4.3249"], "static_permittivity_in_r2SCAN_xx_yy_zz": [13.7, 13.7, 13.3], "supercells": {"small": {"atoms": 64, "nearest_image_Å": 11.7}, "main": {"atoms": 216, "nearest_image_Å": 17.6, "matrix": [[3, -3, 0], [3, 3, 0], [0, 0, 3]], "k_point": [0.23, -0.23, -0.25]}, "large": {"atoms": 408, "nearest_image_Å": 24.2}}}, "run_times": ["search of many r²SCAN relaxations, four at a time, in the small cell, 5 runs (64 atoms): 744 to 2,139 s each on 16 vCPUs (AMD EPYC).", "r²SCAN relaxation, in the main cell, 10 runs: 7 to 19 s each on one H100.", "HSE06 band edges, in the primitive cell (4 atoms): 13 s on 32 vCPUs (AMD EPYC).", "r²SCAN band edges, in the primitive cell, 2 runs (4 atoms): 5 to 14 s each on 32 vCPUs (AMD EPYC).", "HSE06 relaxation, in the main cell, 2 runs: 20 to 21 s each on one H100.", "r²SCAN single point, in the main cell on 2×2×2 k-points, 4 runs: 12 to 13 s each on one H100.", "r²SCAN single point, in the main cell: 5 s on one H100.", "r²SCAN relaxation, in the large cell, 2 runs: 15 to 18 s each on one H100."]}